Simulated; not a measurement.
{"formula": "In7GaP8", "space_group": "F-43m", "property": "point defect", "of": {"defect": "In on Ga's site"}, "method": {"name": "r²SCAN+rVV10 supercell at one k-point, searched from several starting structures in PBEsol, corrected for its size, and set against HSE06's band edges", "program": "VASP 6.6.1, with our DFT code for the band edges and the permittivity, and pydefect 0.10.1 for the correction", "known_error": "This sort of defect wasn't checked systematically, but donors' levels deeper than 0.1 eV were 0.4 eV from measured ones on average, and anion vacancies' 0.6 eV; formation energies were 0.5 eV off for Schottky and Frenkel pairs, nearly all in halides, and a like calculation of neutral oxygen vacancies was 0.8 eV off."}, "notes": ["Charges from +2 to −2 were calculated, in a supercell of 64 atoms whose images lie 11.7 Å apart. There, at one mean-value k-point, away from Γ, VASP relaxed 14 defect structures with PBEsol, and then, with r²SCAN+rVV10, the best at each charge that the defect held. A relaxation stops, often at its first step in the second functional, once it is predicted to gain under 4 meV more in the first or 8 meV in the second, and that gain is counted. One that runs out of steps may have up to 50 meV left. The size correction (after Kumagai and Oba) uses a static permittivity of 12.5.", "An electron that might trap itself beside it wasn't sought. Only the nearest neighbours are listed, so longer bonds may be left out."], "caution": "Some of these results are doubtful; see the notes after them.", "values": {"host_band_gap_eV": 1.41, "stable_charges": [0], "transition_levels": [], "formation_energy_with_fermi_level_at_valence_band_top_eV": {"0": -0.28}, "formation_energy_with_fermi_level_in_mid_gap_eV": -0.28, "growth_for_these_energies": {"favours_the_defect": "most", "chemical_potentials_from_elements_at_0_K_eV": {"In": 0.0, "Ga": -0.32}, "in_equilibrium_with": ["the phases into which the crystal would decompose, in its place", "solid InP from the Materials Project"]}}, "structure": {"cell": {"a": 11.661}, "sites": [["In", "4a", 0, 0, 0], ["In", "24g", 0.0004, 0.25, 0.25], ["Ga", "4b", 0.5, 0.5, 0.5], ["P", "16e", 0.3804, 0.3804, 0.3804], ["P", "16e", 0.875, 0.875, 0.875]], "relaxed_in": "r²SCAN+rVV10", "starting_structure": "an ordered model of a disordered alloy, made by putting other elements into a structure from the Materials Project or the Crystallography Open Database and relaxing it with the learned potential PET-OMat"}, "ground_state": {"method": "r²SCAN+rVV10", "program": "our DFT code", "energy_above_hull_meV_per_atom": 14, "magnetic_order": "none"}, "notes_on_the_results": {"notes": ["Its formation energy is below zero at every Fermi level, so either the crystal takes up this defect in bulk, or a competing phase that would limit it isn't listed.", "Aligned by the mean electrostatic potential, HSE06's valence-band top lies 0.23 eV below r²SCAN+rVV10's, and its conduction-band bottom 0.16 eV above r²SCAN+rVV10's, whose gap is 1.02 eV with the supercell's settings. Unless it is said below, a deep level stays put while those edges move, so its depth changes by that edge's shift.", "The defect is neutral at every Fermi level, with no level in the gap.", "At a charge of 0, it has 4 P at 2.57 Å, where Ga had 4 P at 2.41 Å.", "These energies put the crystal 14 meV per atom above its competing phases of other formulas, which is within the functional's error, so it is taken as level with them, which narrows the chemical potentials' range or fixes them.", "With the Fermi level at the valence-band top, the formation energy is 1.58 eV at a charge of +2. By these runs that charge is never stable, and in a larger cell the defect may not keep it.", "The remaining notes are on the crystal's structure and ground state.", "At its size, the gap in r²SCAN+rVV10 is typically 20 to 40% too narrow, by our tests, and can be under half the real one."]}, "run_times": {"this_property": ["Our DFT code, r²SCAN single point, 2 runs (16 atoms): 5 s (3×3×3 k-mesh) and 8 s (5×5×5 k-mesh) on 4 vCPUs (AMD EPYC).", "Our DFT code, r²SCAN single point with band energies, 3 runs (16 atoms): from 6 s (3×3×3 k-mesh, bands at 2 k-points) to 12 s (3×3×3 k-mesh, bands at 22 k-points) on 4 vCPUs (AMD EPYC), summing to 28 s.", "Our DFT code, HSE06 single point (16 atoms, 4×4×4 k-mesh): 46 s on 16 vCPUs (AMD EPYC).", "Our DFT code, r²SCAN DFPT Γ-point phonons, permittivity and Born charges with their ground state (16 atoms, 4×4×4 k-mesh, 6×6×6 k-mesh for the density and further k-points of its own for the field's response): 83 s on 16 vCPUs (AMD EPYC).", "pydefect, finite-size charge corrections, 13 runs: 2 s each on 4 vCPUs (AMD EPYC), summing to 26 s.", "Its runs, timed or not, include those on the perfect crystal, and any on an element, but not those behind its hull of competing phases."]}}